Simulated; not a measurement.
{"formula": "MgIn2O4", "space_group": "Fd-3m", "property": "band gap", "method": {"name": "HSE06, without phonons or spin–orbit coupling, but for the values that name the coupling", "program": "dft", "known_error": "In our tests on 31 oxides and halides of Zn, Cd, Ga, In, Ge, Sn or Sb, HSE06's gap was nearly always narrower than the measured one, by 0.55 eV on average."}, "caution": "The crystal's structure or ground state is in some doubt; see the notes after the results.", "values": {"band_gap_eV": 3.54, "gap_type": "direct", "valence_top_at": "Γ", "conduction_bottom_at": "Γ", "least_direct_gap_eV": 3.54, "band_gap_with_spin_orbit_eV": 3.54}, "structure": {"origin_choice": 2, "cell": {"a": 8.944}, "sites": [["Mg", "8a", 0.125, 0.125, 0.125], ["In", "16d", 0.5, 0.5, 0.5], ["O", "32e", 0.2561, 0.2561, 0.2561]], "relaxed_in": "r²SCAN", "starting_structure": "a calculated one from the Alexandria database"}, "ground_state": {"method": "r²SCAN", "program": "dft", "energy_above_hull_meV_per_atom": 39, "band_gap_eV": 2.6, "magnetic_order": "none"}, "notes_on_the_results": {"notes": ["Spin–orbit coupling doesn't change the gap in r²SCAN on this structure, and so is taken not to change HSE06's.", "The remaining notes are on the crystal's structure and ground state.", "Another structure of this formula, one from the Materials Project in space group Imma, lies 6 meV per atom below the crystal."]}, "run_times": {"this_property": ["HSE06 single point (14 atoms, 4×4×4 k-mesh): 12 s on 16 vCPUs (AMD EPYC).", "r²SCAN+SOC single point with band energies (14 atoms, 4×4×4 k-mesh, with a search for the band edges over many further k-points): 8 s on 16 vCPUs (AMD EPYC).", "Together these used 5.3 vCPU-minutes.", "Of these, the runs added for a study of the band edges with spin–orbit coupling (methods run: r²SCAN+SOC) used 2.1 vCPU-minutes.", "A calculation may also rest on runs that weren't added for it."]}}